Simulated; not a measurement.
{"formula": "MoO3", "space_group": "P2_1/m", "property": "core-level binding energy in X-ray photoemission", "of": {"line": "O 1s"}, "method": {"name": "HSE06 without the valence electrons' spin–orbit coupling, with a core electron taken out of one atom in a supercell of 64 atoms, and the valence electrons relaxed (ΔSCF)", "program": "dft", "known_error": "In our tests without moments, this calculation in HSE06 missed 25 measured lines of B to Ti by 0.45 eV on average, mostly on the low side."}, "notes": ["The hole leaves the supercell charged. The DFT code adds 0.45 eV for its periodic images, with the electrons' permittivity of 4.1 to 5.8 that it gives in r²SCAN.", "Counted from the valence band's top, an energy tells as much of that top as of the atom's charge, and a spectrum that is counted from the Fermi level would lie higher.", "The sites of O are numbered as the structure lists them, and a value without a site is the mean over its atoms.", "The energies are the calculation's own, with no measured line to set their scale. In the supercell, the DFT code's search for a lower state of the electrons was off. Satellites, vibrations and surfaces are left out.", "The remaining notes are on the crystal's structure and ground state.", "The gap in r²SCAN+rVV10 is typically 20 to 30% too narrow, by our tests."], "caution": "The crystal's structure or ground state is in some doubt; see the notes after the results.", "structure": {"cell": {"a": 3.906, "b": 3.677, "c": 7.076, "beta": 103.56}, "sites": [["Mo", "2e", 0.1672, 0.25, 0.2102], ["O", "2e", 0.2275, 0.25, 0.4517], ["O", "2e", 0.5961, 0.25, 0.1778], ["O", "2e", 0.9438, 0.25, 0.8674]], "relaxed_in": "r²SCAN+rVV10", "starting_structure": "a calculated one from the Materials Project"}, "values": {"binding_energy_from_the_valence_band_top_eV": 526.92, "binding_energy_from_the_valence_band_top_by_site_eV": {"O1": 527.05, "O2": 526.75, "O3": 526.98}, "counted_from": "the valence band's top"}, "ground_state": {"method": "r²SCAN+rVV10", "program": "dft", "energy_above_hull_meV_per_atom": 24, "magnetic_order": "none"}, "notes_on_the_results": {"notes": ["The same calculation in plain r²SCAN gives a mean of 528.24 eV. Part of that difference is the core's own, and alike in all of the element's crystals.", "The remaining notes are on the crystal's structure and ground state.", "The crystal lies 24 meV per atom above another structure of this formula, in space group P2_1/c."]}, "run_times": {"this_property": ["HSE06 single point (8 atoms, 64 k-points): 9 s on 16 vCPUs (AMD EPYC).", "r²SCAN DFPT permittivity and Born charges with their ground state (8 atoms, 196 k-points, further k-points of its own for the field's response): 6 s on 16 vCPUs (AMD EPYC).", "pydefect, image-charge correction: 2 s on 4 vCPUs (AMD EPYC).", "HSE06 ΔSCF core-level binding energy from a ground state and a spin-polarised core-hole run, 3 runs (64 atoms, 8 k-points): 28 to 31 min each on 16 vCPUs (AMD EPYC), summing to 88 min.", "r²SCAN+rVV10 single point (8 atoms, 64 k-points): 7 s on 4 vCPUs (AMD EPYC).", "r²SCAN single point (8 atoms, 64 k-points): 6 s on 4 vCPUs (AMD EPYC).", "r²SCAN ΔSCF core-level binding energy from a ground state and a spin-polarised core-hole run, 3 runs (64 atoms, 8 k-points): 66 s to 2.1 min each on 16 vCPUs (AMD EPYC), summing to 4.4 min.", "Together these used 25 vCPU-hours."]}}